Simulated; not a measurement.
{"material": "amorphous Al₆₂Ba₂₀Si₁₈ oxynitride with 34% N", "nominal_atomic_percent": {"Al": 27.27, "Ba": 8.8, "N": 19.05, "O": 36.97, "Si": 7.92}, "how_its_cells_were_made": "The learned potential PET-MAD-S 1.6 cooled 6 melts of about 100 atoms (starting temperature 3700 to 4300 K) at 82 to 96 K/ps, with its pressure corrected to DFT's, to 45% of their starting temperature, and then to 300 K in a few ps. VASP, in r²SCAN+rVV10 without spin, then relaxed each glass's atoms and volume at 0 K. Springs kept the hot anions from pairing. So fast a quench leaves more disorder than a real glass has, and the composition may really crystallise or unmix.", "cell": "Number 6 of 6. One cell's values scatter about the glass's.", "atoms_in_the_cell": {"Al": 27, "Ba": 9, "N": 19, "O": 37, "Si": 8}, "structure": {"method": "A learned potential's quench, last relaxed in r²SCAN+rVV10 by our DFT code.", "cubic_cell_side_angstrom": 11.044, "positions_angstrom": {"Al": [[2.97, 9.93, 5.62], [2.42, 8.66, 3.26], [0.42, 10.39, 4.49], [7.4, 9.89, 8.31], [7.61, 6.95, 8.96], [2.55, 4.2, 3.91], [9.43, 8.22, 7.05], [5.54, 0.88, 6.21], [6.9, 2.19, 0.51], [6.79, 1.74, 3.93], [5.28, 8.19, 4.28], [9.75, 0.96, 3.58], [7.69, 3.98, 9.64], [3.66, 7.49, 7.11], [7.38, 10.65, 1.79], [10.5, 3.77, 4.13], [9.62, 5.71, 6.44], [7.94, 10.3, 4.99], [9.93, 5.96, 10.41], [7.03, 7.75, 6.02], [5.74, 3.99, 2.83], [1.04, 8.22, 6.58], [1.39, 5.26, 5.94], [0.79, 10.52, 1.08], [3.5, 10.36, 8.29], [1.26, 1.32, 9.56], [9.13, 9.07, 10.83]], "Ba": [[0.92, 3.5, 0.98], [4.03, 4.64, 10.0], [9.43, 1.6, 7.07], [10.69, 7.15, 3.25], [5.47, 4.91, 6.59], [2.23, 2.15, 6.82], [2.05, 7.94, 10.09], [5.67, 8.18, 0.33], [4.21, 0.7, 0.11]], "N": [[0.01, 4.69, 7.12], [6.01, 2.73, 10.03], [7.46, 5.0, 2.49], [3.94, 9.48, 4.07], [0.13, 0.46, 8.49], [10.89, 9.62, 10.77], [5.15, 7.58, 6.04], [0.83, 4.95, 4.18], [8.01, 9.34, 6.65], [10.9, 8.72, 7.96], [3.99, 4.63, 2.79], [8.03, 0.54, 3.22], [3.22, 0.55, 2.47], [8.29, 6.68, 7.3], [2.64, 9.08, 7.26], [6.6, 3.54, 4.48], [1.32, 8.9, 4.78], [1.15, 3.17, 9.33], [0.34, 0.33, 2.81]], "O": [[6.85, 5.52, 9.65], [5.62, 10.38, 2.14], [0.53, 5.74, 9.83], [7.21, 0.84, 5.64], [8.93, 7.35, 10.19], [2.93, 4.29, 5.66], [4.15, 10.97, 6.64], [1.83, 2.65, 3.4], [2.06, 6.74, 6.5], [7.14, 6.26, 4.91], [8.19, 3.46, 0.35], [7.6, 3.03, 8.11], [8.89, 10.04, 9.29], [4.06, 9.63, 9.78], [9.83, 5.46, 1.04], [9.16, 4.77, 4.88], [2.51, 6.92, 3.03], [7.25, 0.54, 0.34], [9.76, 3.4, 2.5], [10.3, 2.17, 4.75], [6.92, 8.93, 4.39], [10.39, 7.24, 5.84], [1.88, 0.41, 4.93], [5.21, 2.3, 7.28], [6.74, 8.46, 9.07], [6.57, 0.43, 8.26], [5.09, 7.2, 2.82], [1.37, 0.97, 0.25], [6.07, 2.44, 2.05], [9.78, 10.6, 4.88], [3.71, 6.42, 0.7], [2.89, 0.88, 8.91], [3.92, 6.44, 8.49], [8.14, 9.17, 1.2], [1.71, 9.14, 1.73], [5.17, 0.92, 4.34], [9.52, 4.52, 9.4]], "Si": [[1.9, 1.04, 3.3], [6.3, 2.05, 8.51], [7.61, 4.9, 4.21], [10.64, 10.04, 9.04], [4.5, 10.87, 3.24], [3.83, 6.27, 2.33], [0.16, 4.41, 8.8], [8.74, 4.36, 1.63]]}}, "density": {"method": "The volume that VASP's r²SCAN+rVV10 gave after the learned potential's quench.", "known_error": "It was 4% from the measured density (root mean square) in 45 oxide glasses and dense films.", "g_per_cm3": 3.76}, "thermal_conductivity": {"method": "Calculated by the harmonic theory of Allen and Feldman, in r²SCAN+rVV10 without spin, by our plane-wave PAW DFT code. That relaxed the cell's atoms again at its volume, to 0.003 eV/Å, and found its force constants by perturbation theory, at 500 eV and Γ. They were interpolated to 4×4×4 wavevectors, with the long-ranged forces of the Born charges. A mode's diffusivity sums its couplings to the others by the heat flux, and we gave that sum's delta function a Gaussian's standard deviation of 1.4 meV, which is four spacings of the lower half of the modes. The modes have Bose–Einstein statistics, and the structure is frozen at every temperature. Anharmonicity, the long free paths of sound waves, any electrons' heat and a film's interfaces are left out.", "known_error": "It usually reads low, and it failed its check on films. For about 55 bulk oxide glasses at room temperature, it gave a median 0.8 of the measured value, and 0.65 to 1.1 for eight in ten. About a quarter of those were measured as diffusivities, which we multiplied by our own heat capacities. For 19 oxide and nitride films the median was 0.8 too, but that range was 0.5 to 1.6, and it predicted the changes between one laboratory's films no better than assuming none. In–Zn and In–Ga–Zn oxides read 0.45 to 0.75, and no oxide of Hf or Zr could be checked. Other temperatures are nearly unchecked, and the cold values can be much lower still, as Si₃N₄'s was at 100 K.", "at_300_k_w_per_m_k": 0.866, "along_x_y_and_z_at_300_k_w_per_m_k": [0.858, 0.902, 0.839], "by_temperature_w_per_m_k": {"100 K": 0.362, "150 K": 0.55, "200 K": 0.69, "250 K": 0.792, "300 K": 0.866, "400 K": 0.963, "500 K": 1.02, "600 K": 1.05}}, "dielectric_response": {"method": "Perturbation theory in r²SCAN+rVV10 by our DFT code, on a shifted 2×2×2 mesh, with the ions' part from the harmonic modes at Γ. One soft mode can dominate that part in a cell.", "known_error": "These weren't themselves checked against measurements. In 356 oxide cells both constants were a median 2% above those of a method in VASP, whose static constant erred by about 25% against measured oxides. That one was 1.6 to 1.8 times too high for five of nine films with much La or Zr, and only 0.4 to 0.6 of the four highest measured constants, those of Nb₂O₅, SrTa₂O₆, LaLuO₃ and a bismuth borate.", "electronic_dielectric_constant": 3.32, "static_dielectric_constant": 10.5, "mean_born_charges_e": {"Al": 2.59, "Ba": 2.67, "N": -2.28, "O": -2.01, "Si": 2.97}}, "run_times": ["r²SCAN+rVV10 relaxation, perturbation theory with a field and Allen–Feldman sums in our DFT code (100 atoms): 412 s on 16 vCPUs (AMD EPYC)."]}